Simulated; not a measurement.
{"formula": "C4H6MnN6O3", "space_group": "P2_1/c", "property": "band gap", "method": {"name": "HSE06, without phonons or spin–orbit coupling", "program": "dft"}, "notes": ["Whether the gap is direct is judged in the zone of the magnetic cell, which is twice as large as the crystal's primitive cell and folds its bands.", "Excitations within a partly filled d shell can absorb light far below this gap.", "The remaining notes are on the crystal's structure and ground state.", "r²SCAN+rVV10 can choose the wrong magnetic order, or give one to a crystal that really has none."], "caution": "The crystal's structure or ground state is in some doubt; see the notes after the results.", "structure": {"cell": {"a": 7.406, "b": 11.062, "c": 12.046, "beta": 118.79}, "sites": [["Mn", "2a", 0, 0, 0], ["Mn", "2d", 0.5, 0, 0.5], ["C", "4e", 0.0696, 0.142, 0.3814], ["C", "4e", 0.1167, 0.1036, 0.7799], ["C", "4e", 0.1441, 0.2415, 0.6521], ["C", "4e", 0.2222, 0.6322, 0.1047], ["O", "4e", 0.339, 0.5422, 0.5885], ["O", "4e", 0.4784, 0.6602, 0.4449], ["O", "4e", 0.3847, 0.6017, 0.8216], ["N", "4e", 0.0448, 0.063, 0.8397], ["N", "4e", 0.1, 0.1709, 0.0907], ["N", "4e", 0.127, 0.6546, 0.1686], ["N", "4e", 0.2001, 0.1408, 0.714], ["N", "4e", 0.2474, 0.134, 0.4187], ["N", "4e", 0.3206, 0.6145, 0.0543], ["H", "4e", 0.3719, 0.6958, 0.3674], ["H", "4e", 0.3775, 0.598, 0.5397], ["H", "4e", 0.2358, 0.5907, 0.7709], ["H", "4e", 0.4015, 0.035, 0.0836], ["H", "4e", 0.5683, 0.0833, 0.7397], ["H", "4e", 0.5713, 0.7274, 0.4885]], "relaxed_in": "r²SCAN+rVV10", "starting_structure": "a measured one from the Crystallography Open Database"}, "values": {"band_gap_eV": 4.86, "gap_type": "direct", "least_direct_gap_eV": 4.86}, "ground_state": {"method": "r²SCAN+rVV10", "program": "dft", "energy_above_hull_meV_per_atom": 230, "band_gap_eV": 2.99, "magnetic_order": "antiferromagnetic"}, "notes_on_the_results": {"notes": ["The remaining notes are on the crystal's structure and ground state.", "The crystal's relaxation moved far from the starting structure.", "Its volume ends 8% smaller than in the measured structure from which it began. The calculation leaves out thermal and zero-point expansion."], "on_the_method": {"known_error": "We have no test on such salts of divalent manganese, and in our tests on ten ionic halides without moments, to which it gave 4 to 6 eV, HSE06 was 1.1 to 2.6 eV narrower than the measured band gap."}}, "run_times": {"this_property": ["HSE06 single point with band energies (160 atoms, 4 k-points, bands at 1 k-point, spin-polarised): 3.2 min on 32 vCPUs (AMD EPYC)."]}}